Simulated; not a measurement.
{"formula": "Nb3Si", "space_group": "I-4", "property": "phonon spectrum", "method": {"name": "harmonic phonons by finite displacements in r²SCAN", "program": "The DFT code for the forces and phonopy 4.13 for the interpolation, with our own scripts for the force constants and sums", "known_error": "In our tests on crystals that r²SCAN makes metals without moments, the entropy at 298 K was typically 2% from the measured one and at worst 13% too low (13 crystals), the highest optical frequency at Γ, without any longitudinal shift, typically 4% and at worst 14% (14), and the zone's boundary wasn't tested."}, "notes": ["The force constants are from frozen waves at 4 distinct wavevectors, on a superlattice that is at least 10 Å across.", "The electrons are smeared by 0.15 eV, which weakens any anomaly that comes from the Fermi surface.", "The sums over the modes are given whether or not the crystal survives to each temperature, and leave out anharmonicity, thermal expansion and the electrons' part.", "The k-points can move a metal's low modes far: in our tests a denser mesh raised one by half in one metal, and made a large imaginary one real in another.", "An instability that the Fermi surface causes between the calculated wavevectors could be missed, as could a weak one to a uniform strain.", "The Debye temperature is that of a Debye spectrum with the same mean frequency, and can lie far from the usual one, which rests on the sound waves.", "The dispersion's lines are in the reciprocal axes of the conventional cell, and run from Γ up to the wave that doubles the primitive cell. A point with * is interpolated, which is least sure for the lowest branches, and can make a real mode imaginary.", "Wavevectors q are in the reciprocal axes of the conventional cell. After ≡ comes the shortest equivalent one."], "caution": "The crystal's structure or ground state is in some doubt; see the notes after the results.", "structure": {"cell": {"a": 10.292, "c": 5.147}, "sites": [["Nb", "8g", 0.014, 0.143, 0.2356], ["Nb", "8g", 0.0822, 0.5968, 0.0124], ["Nb", "8g", 0.1926, 0.7165, 0.4961], ["Si", "8g", 0.0263, 0.2086, 0.7323]], "relaxed_in": "r²SCAN", "starting_structure": "a calculated one from the Materials Project"}, "values": {"has_imaginary_modes": false, "highest_frequency_cm-1": 403, "optical_frequencies_at_gamma_cm-1": [63, 98, 98, 99, 107, 117, 117, 129, 139, 146, 146, 151, 153, 154, 154, 157, 161, 161, 168, 178, 187, 188, 193, 194, 194, 198, 198, 208, 214, 214, 222, 222, 222, 321, 321, 322, 330, 391, 394, 394, 397, 402, 403, 403, 403], "frequencies_at_zone_boundary_cm-1": {"q = (1/2, 1/2, 0)": [43, 50, 63, 78, 96, 97, 112, 120, 125, 129, 132, 133, 133, 140, 142, 152, 155, 158, 159, 165, 168, 175, 180, 181, 184, 186, 189, 194, 197, 198, 203, 208, 210, 214, 219, 224, 313, 325, 326, 327, 391, 392, 397, 398, 400, 401, 401, 402], "q = (0, 0, 1) ≡ (1, 0, 0)": [76, 84, 86, 86, 93, 97, 97, 119, 119, 122, 129, 138, 138, 140, 152, 160, 160, 160, 165, 165, 170, 177, 178, 178, 181, 187, 188, 191, 192, 192, 200, 200, 202, 212, 213, 223, 319, 319, 324, 332, 393, 394, 394, 395, 401, 401, 401, 401], "q = (1/2, 0, 1/2)": [81, 86, 91, 108, 111, 114, 123, 124, 129, 132, 137, 139, 146, 149, 153, 154, 157, 161, 165, 171, 172, 177, 179, 181, 183, 187, 191, 194, 199, 202, 205, 207, 210, 211, 214, 218, 315, 316, 322, 324, 382, 387, 388, 393, 397, 398, 399, 401]}, "dispersion_cm-1": {"(ζ, 0, 0)": {"ζ = 0": [0, 0, 0, 63, 98, 98, 99, 107, 117, 117, 129, 139, 146, 146, 151, 153, 154, 154, 157, 161, 161, 168, 178, 187, 188, 193, 194, 194, 198, 198, 208, 214, 215, 222, 222, 222, 321, 321, 322, 330, 391, 394, 394, 397, 402, 403, 403, 403], "ζ = 1/2*": [46, 56, 76, 83, 89, 95, 97, 112, 118, 122, 129, 136, 139, 141, 146, 149, 158, 159, 163, 170, 171, 173, 179, 181, 185, 186, 188, 192, 197, 200, 202, 206, 210, 216, 217, 223, 316, 320, 327, 329, 391, 394, 394, 399, 400, 401, 402, 403], "ζ = 1": [76, 84, 86, 86, 93, 97, 97, 119, 119, 122, 129, 138, 138, 140, 152, 160, 160, 160, 165, 165, 170, 177, 178, 178, 181, 187, 188, 191, 192, 192, 200, 200, 202, 212, 213, 223, 319, 319, 324, 332, 393, 394, 394, 395, 401, 401, 401, 401]}, "(ζ, ζ, 0)": {"ζ = 0": [0, 0, 0, 63, 98, 98, 99, 107, 117, 117, 129, 139, 146, 146, 151, 153, 154, 154, 157, 161, 161, 168, 178, 187, 188, 193, 194, 194, 198, 198, 208, 214, 215, 222, 222, 222, 321, 321, 322, 330, 391, 394, 394, 397, 402, 403, 403, 403], "ζ = 1/4*": [23, 35, 64, 72, 94, 95, 98, 111, 117, 122, 131, 138, 141, 145, 148, 150, 152, 156, 161, 164, 169, 173, 181, 183, 186, 187, 190, 193, 196, 202, 205, 211, 212, 217, 220, 223, 316, 322, 325, 329, 391, 393, 395, 398, 401, 402, 402, 403], "ζ = 1/2": [43, 50, 63, 78, 96, 97, 112, 120, 125, 129, 132, 133, 133, 140, 142, 152, 155, 158, 159, 165, 168, 175, 180, 181, 184, 186, 189, 194, 197, 198, 203, 208, 210, 214, 219, 224, 313, 325, 326, 327, 391, 392, 397, 398, 400, 401, 401, 402]}, "(0, 0, ζ)": {"ζ = 0": [0, 0, 0, 63, 98, 98, 99, 107, 117, 117, 129, 139, 146, 146, 151, 153, 154, 154, 157, 161, 161, 168, 178, 187, 188, 193, 194, 194, 198, 198, 208, 214, 215, 222, 222, 222, 321, 321, 322, 330, 391, 394, 394, 397, 402, 403, 403, 403], "ζ = 1/2*": [80, 87, 87, 108, 108, 113, 125, 125, 126, 132, 137, 144, 144, 145, 156, 158, 161, 161, 167, 171, 171, 171, 179, 182, 182, 185, 192, 200, 201, 201, 204, 206, 206, 208, 211, 221, 316, 316, 322, 325, 382, 388, 388, 393, 398, 398, 398, 400], "ζ = 1": [76, 84, 86, 86, 93, 97, 97, 119, 119, 122, 129, 138, 138, 140, 152, 160, 160, 160, 165, 165, 170, 177, 178, 178, 181, 187, 188, 191, 192, 192, 200, 200, 202, 212, 213, 223, 319, 319, 324, 332, 393, 394, 394, 395, 401, 401, 401, 401]}}, "density_of_states": {"bin_width_cm-1": 25, "percent_of_modes": [0, 1, 2, 5, 9, 13, 14, 16, 14, 0, 0, 0, 6, 2, 0, 12, 4]}, "mean_frequency_cm-1": 210, "mean_frequency_by_element_cm-1": {"Nb": 167, "Si": 340}, "debye_temperature_of_the_mean_frequency_K": 403, "widest_gap_cm-1": 89, "branch_groups": [{"branches": 36, "range_cm-1": [0, 224], "kinetic_energy_percent": {"Nb": 95}}, {"branches": 4, "range_cm-1": [313, 332], "kinetic_energy_percent": {"Si": 81, "Nb": 19}}, {"branches": 8, "range_cm-1": [382, 403], "kinetic_energy_percent": {"Si": 89, "Nb": 11}}], "zero_point_energy_meV_per_atom": 39.1, "vibrational_free_energy_meV_per_atom": {"50 K": 39, "100 K": 36, "200 K": 21, "298 K": -4, "600 K": -122, "1000 K": -338}, "vibrational_entropy_J_per_K_mol_atoms": {"50 K": 2.0, "100 K": 8.3, "200 K": 20.1, "298 K": 28.7, "600 K": 45.2, "1000 K": 57.8}, "isochoric_heat_capacity_J_per_K_mol_atoms": {"50 K": 5.1, "100 K": 13.3, "200 K": 20.3, "298 K": 22.6, "600 K": 24.3, "1000 K": 24.7}, "isochoric_specific_heat_at_298_K_J_per_g_K": 0.294, "mean_on_site_force_constant_N_per_m": {"Nb": 172, "Si": 204}, "rms_displacement_along_one_axis_at_298_K_Å": {"Nb": 0.069, "Si": 0.073}, "rms_displacement_along_one_axis_at_0_K_Å": {"Nb": 0.035, "Si": 0.046}, "rms_displacement_by_axis_at_298_K_Å": {"Nb": {"c": 0.067, "perpendicular to c": 0.069}, "Si": {"c": 0.07, "perpendicular to c": 0.074}}}, "measured": ["Measured on Nb3Si (A15, Pm-3n): Debye temperature 310 K."], "ground_state": {"method": "r²SCAN", "program": "dft", "energy_above_hull_meV_per_atom": 47, "magnetic_order": "none"}, "notes_on_the_results": {"notes": ["The zone's boundary is listed only where a wave doubles the cell. The softest mode there has 91% of its kinetic energy on Nb, and moves the atoms mostly perpendicular to c. Nb moves furthest.", "The remaining notes are on the crystal's structure and ground state.", "Another structure of this formula, a measured one (COD 2106741) in space group P4_2/n, lies 36 meV per atom below the crystal."]}, "run_times": {"this_property": ["r²SCAN single point (16 atoms, 192 k-points): 35 s on 4 vCPUs (AMD EPYC).", "r²SCAN single point, 111 runs: from 20 s (16 atoms, 192 k-points) to 2.2 min (32 atoms, 96 k-points) on 16 vCPUs, summing to 1.7 h.", "phonopy, phonon spectrum and thermal properties from given force constants (16 atoms): 2 s on 4 vCPUs (AMD EPYC).", "phonopy, phonon density of states from given force constants (16 atoms): 2 s on 4 vCPUs (AMD EPYC).", "phonopy, phonon dispersion from given force constants (16 atoms): 2 s on 4 vCPUs (AMD EPYC).", "Together these used 27 vCPU-hours."]}}